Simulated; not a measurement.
{"formula": "C2H10CeCl3O3", "space_group": "P-1", "property": "band gap", "method": {"name": "HSE06, without phonons or spin–orbit coupling", "program": "dft", "known_error": "We have no test on such magnets, and in our tests on 44 magnetic insulators of 3d metals HSE06 missed the measured gap by 0.7 eV on average."}, "notes": ["Coordinates of k are in the reciprocal axes of the conventional cell.", "The remaining notes are on the crystal's structure and ground state.", "r²SCAN leaves the 4f electron of trivalent Ce at the Fermi level, which can make an insulator a metal. A partly filled 4f shell has several states in r²SCAN, and a calculation can end in one that is up to 0.1 eV per atom above the lowest.", "r²SCAN+rVV10 can choose the wrong magnetic order, or give one to a crystal that really has none."], "caution": "The crystal's structure or ground state is in some doubt; see the notes after the results.", "values": {"band_gap_eV": 4.66, "gap_type": "direct", "valence_top_at": "zone-boundary point k = (0, 0, 0.5)", "conduction_bottom_at": "zone-boundary point k = (0, 0, 0.5)", "least_direct_gap_eV": 4.66}, "structure": {"cell": {"a": 6.936, "b": 8.703, "c": 8.627, "alpha": 65.73, "beta": 73.05, "gamma": 89.29}, "sites": [["Ce", "2i", 0.0999, 0.2741, 0.4249], ["H", "2i", 0.0695, -0.0138, 0.7714], ["H", "2i", 0.1781, 0.5638, 0.0551], ["H", "2i", 0.2012, 0.2278, 0.8654], ["H", "2i", 0.2117, 0.0052, 0.9532], ["H", "2i", 0.3498, 0.7508, 0.1401], ["H", "2i", 0.3947, 0.1425, 0.7464], ["H", "2i", 0.4743, 0.7243, 0.9411], ["H", "2i", 0.4352, 0.785, 0.6436], ["H", "2i", 0.4562, 0.6389, 0.5852], ["H", "2i", 0.4679, 0.3957, 0.8583], ["C", "2i", 0.2371, 0.1217, 0.8308], ["C", "2i", 0.4124, 0.6604, 0.0866], ["O", "2i", 0.1015, 0.1078, 0.7371], ["O", "2i", 0.2583, 0.5245, 0.1376], ["O", "2i", 0.4685, 0.2882, 0.3858], ["Cl", "2i", 0.0723, 0.7273, 0.8397], ["Cl", "2i", 0.2207, 0.5209, 0.5366], ["Cl", "2i", 0.2495, 0.9881, 0.3734]], "relaxed_in": "r²SCAN+rVV10", "starting_structure": "a measured one from the Crystallography Open Database"}, "ground_state": {"method": "r²SCAN+rVV10", "program": "dft", "energy_above_hull_meV_per_atom": 84, "band_gap_eV": 1.0, "magnetic_order": "ferromagnetic", "kind_of_order_is_decided_in_this_method": false}, "notes_on_the_results": {"notes": ["Both edges belong to the majority spin.", "The valence bands are as high at the zone-boundary point k = (0.5, 0.5, 0.5), to within 0.01 eV.", "The conduction bands are as low at Γ, to within 0.01 eV.", "The remaining notes are on the crystal's structure and ground state.", "The magnetic order is undecided, since the lowest states are too close to rank with confidence.", "The gap depends on the order: in r²SCAN+rVV10 and on the same k-points, another state, with opposed spins and no net moment, has a gap that is 0.05 eV wider."]}, "run_times": {"this_property": ["HSE06 single point with band energies (38 atoms, 18 k-points, bands at 6 k-points, spin-polarised): 8.3 min on 16 vCPUs (AMD EPYC)."]}}